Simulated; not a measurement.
{"formula": "NiRh2Ir2", "space_group": "Immm", "property": "orbital make-up of the electronic states", "method": {"name": "r²SCAN, with Löwdin's projections of the states", "program": "our DFT code", "known_error": "In our tests on 61 crystals, our DFT code and VASP agreed within 0.05 eV on a centre and 1 point on a share nine times in ten, but another choice of orbitals often changes a share by 10 to 60% of itself, and typically moves a centre by 0.1 eV, or by 0.3 for an early metal's d and 0.7 for a metal's p."}, "notes": ["Our DFT code projects the states on free atoms' orbitals, made orthogonal by Löwdin's method, and our own script averages over energy, so counts and shares are approximate.", "A shell's centre is the mean energy of the middle 80% of its filled states, over all its element's atoms, and its marks are the means around their 10% and 90% points. Its count includes its share of the bonds, so a formally empty shell has one too.", "Energies are from the Fermi level, and states are counted down to −12 eV. A shell may have gaps between its marks, so its centre is a mean and needn't be a level. Weight in a distant band can pull a mark far out, and the centre too.", "Densities of states are of both spins, and are converged to about 5%, except beside narrow peaks and in dips. Those at the Fermi level are averaged over about 0.1 eV, so beside a steep edge they take in its tail.", "The rest of the states lies in shells that aren't named, such as most elements' outer s, or in no orbital, as between the atoms. Most metals' empty p shells aren't projected on, so their neighbours' counts and shares take in part of that weight.", "These states are calculated without spin–orbit coupling, which would split Ir 5d."], "caution": "The crystal's structure or ground state is in some doubt; see the notes after the results.", "structure": {"cell": {"a": 2.683, "b": 3.737, "c": 13.295}, "sites": [["Ni", "2a", 0, 0, 0], ["Rh", "4i", 0, 0, 0.1972], ["Ir", "4i", 0, 0, 0.4038]], "relaxed_in": "r²SCAN", "starting_structure": "a calculated one from the Alexandria database"}, "values": {"filled_shells": {"Ni 3d": {"electrons_per_atom": 8.8, "centre_eV": -2.03, "lower_mark_eV": -4.4, "upper_mark_eV": -0.6}, "Rh 4d": {"electrons_per_atom": 8.2, "centre_eV": -3.31, "lower_mark_eV": -6.0, "upper_mark_eV": -0.8}, "Ir 5d": {"electrons_per_atom": 7.8, "centre_eV": -3.77, "lower_mark_eV": -6.2, "upper_mark_eV": -0.8}}, "states_at_the_fermi_level_per_eV_per_atom": 1.16, "mean_states_per_eV_per_atom_in_ranges_from_the_fermi_level": {"−1.5 to 0 eV": 1.29, "−0.3 to 0 eV": 1.16, "0 to 0.3 eV": 1.23, "0 to 1.5 eV": 0.97}, "shares_at_the_fermi_level_percent": {"Ir 5d": 40, "Rh 4d": 36, "Ni 3d": 19, "the rest": 5}, "states_at_the_fermi_level_per_eV_per_atom_of_its_element": {"Ni 3d": 1.11, "Rh 4d": 1.05, "Ir 5d": 1.14}}, "ground_state": {"method": "r²SCAN", "program": "our DFT code", "energy_above_hull_meV_per_atom": 32, "magnetic_order": "ferromagnetic", "kind_of_order_is_decided_in_this_method": false}, "notes_on_the_results": {"notes": ["Within 1.5 eV of the Fermi level the density of states, per eV and atom and averaged over about 0.1 eV, is highest (1.66) at the lower end of that range. Within 1.5 eV of the Fermi level it is lowest (0.37) at +1.30 eV.", "The remaining notes are on the crystal's structure and ground state.", "The magnetic order is undecided, since the lowest states are too close to rank with confidence. DFT often gives a metal weak moments that the real one lacks, so this one's may not be real."]}, "run_times": {"this_property": ["Our DFT code, r²SCAN single point with density of states (5 atoms, 13×13×13 k-mesh, 25×25×25 k-mesh for the density of states, spin-polarised): 1.8 min on 16 vCPUs (AMD EPYC)."]}}